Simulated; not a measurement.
{"formula": "Ni4SnAs3", "space_group": "Imm2", "property": "relaxed structure and formation energy", "method": {"name": "r²SCAN", "program": "dft", "known_error": "On compounds other than oxides and halides in our tests, it missed measured formation enthalpies by 0.06 eV per atom and volumes by 1.6% on average. Its competing phases and elements may have used any of our builds. Put on one zero, their energies agreed within 0.13 meV per atom in nine of ten, but about one magnetic run in fifty ended in another state."}, "notes": ["A learned potential took the relaxation's first steps, and DFT finished it. No distortion of lower symmetry was looked for, except any that an order of spins or orbitals brings, so the crystal may be unstable against one.", "The values with spin–orbit coupling rest on a further run, with no atom moved. All the others leave it out.", "The hull is built from a list of measured and predicted phases of these elements, in the same method. Most of those were relaxed by a learned potential and then loosely by DFT, which in a few left the potential's cell as it was.", "In our tests the cohesive energies of 22 transition metals missed by 0.4 eV per atom on average, and a compound carries its elements' errors in proportion.", "The states at the Fermi level are averaged over about 0.1 eV.", "A label such as Ni1 counts that element's sites, in the structure's order.", "Our list of phases has no other structure of this formula, so none was compared.", "r²SCAN puts grey tin, the reference for Sn, about 0.1 eV per atom too far below white tin, the metal (against the real difference in Mehl et al., arXiv:2010.07168). So a metal's formation energy can be about 0.1 eV too high for each Sn atom, as our fit to measured intermetallics also finds, with a wide scatter. That changes its energy above the hull only where elemental Sn is a competing phase."], "values": {"formation_energy_eV_per_atom": -0.281, "energy_above_hull_meV_per_atom": 11, "cohesive_energy_eV_per_atom": 4.09, "band_gap_eV": 0.0, "states_at_fermi_level_per_eV_per_atom": 0.41, "unenhanced_sommerfeld_coefficient_mJ_per_K2_per_mol_of_atoms": 0.97, "density_g_per_cm3": 8.16, "volume_Å3_per_atom": 14.71, "magnetic_order": "none", "formation_energy_with_spin_orbit_eV_per_atom": -0.28, "band_gap_with_spin_orbit_eV": 0.0, "states_at_fermi_level_with_spin_orbit_per_eV_per_atom": 0.41, "dimensions_of_bonding": 3, "is_polar": true, "nearest_neighbours_Å": {"Ni–As": 2.35, "Ni–Sn": 2.57}, "neighbours": {"Ni1": "5 As (2 at 2.41, 1 at 2.43 and 2 at 2.46 Å), 2 Ni at 2.48 and 2.52 Å and 1 Sn at 2.60 Å", "Ni2": "4 As (1 at 2.35, 2 at 2.44 and 1 at 2.49 Å), 2 Ni at 2.48 and 2.72 Å and 2 Sn at 2.57 Å", "Sn": "6 Ni (4 at 2.57 and 2 at 2.60 Å) and 4 As at 3.19 Å [2 more As at 3.42 Å]", "As1": "6 Ni (2 at 2.35 and 4 at 2.41 Å)", "As2": "6 Ni at 2.43 to 2.49 Å and 2 Sn at 3.19 Å"}, "shortest_distances_of_other_pairs_Å": {"Sn–Sn": 3.65}, "lowest_mixture_of_other_formulas": [{"formula": "Ni2SnAs", "space_group": "Pmmn", "share_of_atoms": 0.5, "formation_energy_eV_per_atom": -0.284, "structure_is_by_analogy": true}, {"formula": "Ni11As8", "space_group": "P4_12_12", "share_of_atoms": 0.339, "formation_energy_eV_per_atom": -0.309, "structure_is_from": "the Materials Project"}, {"formula": "NiAs2", "space_group": "Pnnm", "share_of_atoms": 0.161, "formation_energy_eV_per_atom": -0.28, "structure_is_from": "the Materials Project"}], "energy_above_that_mixture_meV_per_atom": 11}, "structure": {"cell": {"a": 3.649, "b": 10.171, "c": 6.341}, "sites": [["Ni", "4d", 0, 0.124, 0], ["Ni", "4d", 0, 0.3661, 0.0488], ["Sn", "2a", 0, 0, 0.3594], ["As", "2b", 0, 0.5, 0.3512], ["As", "4d", 0, 0.2654, 0.6913]], "relaxed_in": "r²SCAN", "before_relaxation": {"source": "a calculated one, made by putting other elements into a structure from the Materials Project or the Crystallography Open Database and relaxing it with the learned potential PET-OMat", "space_group": "Imm2", "cell": {"a": 3.7, "b": 10.203, "c": 6.408}, "sites": [["Ni", "4d", 0, 0.1238, 0], ["Ni", "4d", 0, 0.3666, 0.0493], ["Sn", "2a", 0, 0, 0.3594], ["As", "2b", 0, 0.5, 0.3534], ["As", "4d", 0, 0.2652, 0.6906]]}}, "notes_on_the_results": {"notes": ["Through its 5 As, Ni1 shares a face with 1 Ni, edges with 5 Ni and 1 Sn, and corners with 12 Ni (Ni–As–Ni 105 to 134°) and 4 Sn. Through its 4 As, Ni2 shares a face with 1 Ni, edges with 2 Ni and 1 Sn, and corners with 13 Ni (Ni–As–Ni 71 to 129°) and 4 Sn. Through its 4 As, Sn shares edges with 4 Ni and 2 Sn, and corners with 16 Ni.", "The formation energy is relative to ferromagnetic fcc Ni, grey Sn and black As (not its usual form).", "No lower state came from starting with parallel spins."]}, "run_times": {"relaxation_and_ground_state": ["r²SCAN single point, 5 runs (8 atoms): from 11 s (300 k-points, light settings) to 29 s (864 k-points) on 4 vCPUs (AMD EPYC), summing to 95 s.", "r²SCAN relaxation (8 atoms, 320 k-points, 5 steps): 9 s on 16 vCPUs (AMD EPYC).", "r²SCAN single point with band energies (8 atoms, 384 k-points, bands at 299 k-points): 12 s on 16 vCPUs (AMD EPYC).", "r²SCAN single point with density of states (8 atoms, 189 k-points, 1,512-point k-mesh for the density of states): 11 s on 16 vCPUs (AMD EPYC).", "r²SCAN+SOC single point with density of states (8 atoms, 189 k-points, 1,512-point k-mesh for the density of states): 38 s on 16 vCPUs (AMD EPYC).", "Together these used 25 vCPU-minutes."]}}